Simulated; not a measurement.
{"formula": "MoCrFe", "space_group": "Imma", "property": "a calculation that gave no result", "of": {"calculation": "magnetocrystalline anisotropy", "settings": {"functional": "r2SCAN", "self-consistent": false}}, "method": {"name": "magnetocrystalline anisotropy, for the crystal as relaxed in r²SCAN", "program": "dft"}, "notes": ["The remaining notes are on the crystal's structure and ground state.", "r²SCAN puts the magnetic metals Cr, Fe and Co too low in energy beside many of their compounds, so one that has been made can seem unstable, most of all where that element is among its competing phases.", "r²SCAN can give a metal moments that are too large, or that the real one lacks, and can choose the wrong order."], "caution": "The crystal's structure or ground state is in some doubt; see the notes after the results.", "structure": {"cell": {"a": 4.682, "b": 4.721, "c": 6.901}, "sites": [["Mo", "4e", 0, 0.25, 0.6253], ["Cr", "4c", 0.25, 0.25, 0.25], ["Fe", "4a", 0, 0, 0]], "relaxed_in": "r²SCAN", "starting_structure": "a calculated one from the Alexandria database"}, "ground_state": {"method": "r²SCAN", "program": "dft", "energy_above_hull_meV_per_atom": 243, "magnetic_order": "antiferromagnetic"}, "notes_on_the_results": {"notes": ["The anisotropy is not settled, since the spins' response to spin–orbit coupling comes out unstable. An unstable response may be the method's fault, or the calculated collinear order may be no minimum.", "The remaining notes are on the crystal's structure and ground state.", "In its magnetic order, a distortion strains the crystal by up to 0.5%, which is averaged out in the structure that is given."]}, "run_times": {"this_calculation": ["r²SCAN single point with force-theorem magnetic anisotropy, stopped by an error, 3 runs (12 atoms, 256 k-points, spin-polarised): 33 s to 1.8 min each on 16 vCPUs, summing to 4.2 min."]}}